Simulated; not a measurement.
{"formula": "Rb2LaNpS4", "space_group": "P2/m", "property": "Bader charges", "method": {"name": "r²SCAN+rVV10, with Bader's analysis of the density", "program": "our DFT code", "known_error": "In our tests on over 100 crystals, our DFT code's and VASP's mean charges of an element differed by 0.01 e in the median, and by about 0.3 e at most, in perchlorates, where our DFT code's match a calculation with all the electrons."}, "notes": ["A Bader charge is not an oxidation state: in a salt it's usually smaller, and in an alloy it also counts how the atoms share the space.", "Our own script averages the atoms' charges, and gives any maximum of the density on a bond between two like atoms of a non-metal or metalloid to those atoms.", "The values leave out spin–orbit coupling.", "The remaining notes are on the crystal's structure and ground state.", "A partly filled 5f shell has several states in r²SCAN, and a calculation can end in one that is up to 0.1 eV per atom above the lowest, with another gap and another ranking of the magnetic orders.", "The ground state's moments on neptunium are the spins alone, without the orbital moments that spin–orbit coupling brings. The real moments on neptunium, and their order, may be quite different, or they may vanish.", "r²SCAN puts the filled 5f levels of neptunium too high and the empty ones too low, so the real gap may be much wider than r²SCAN's.", "The ground state's two gaps alone don't show whether spin–orbit coupling has inverted the bands.", "With spin–orbit coupling a gap in r²SCAN+rVV10 is usually too narrow, unless the bands are inverted, so it needn't be nearer the real one than the gap without.", "r²SCAN+rVV10 can choose the wrong magnetic order, or give one to a crystal that really has none."], "caution": "The crystal's structure or ground state is in some doubt; see the notes after the results.", "structure": {"cell": {"a": 7.335, "b": 4.231, "c": 7.995, "beta": 107.72}, "sites": [["Rb", "1a", 0, 0, 0], ["Rb", "1e", 0.5, 0.5, 0], ["La", "1f", 0, 0.5, 0.5], ["Np", "1g", 0.5, 0, 0.5], ["S", "2m", 0.2392, 0, 0.7006], ["S", "2n", 0.2724, 0.5, 0.3015]], "relaxed_in": "r²SCAN+rVV10", "starting_structure": "a calculated one from the Alexandria database"}, "values": {"mean_charges_e": {"Rb": 0.8, "La": 1.91, "Np": 1.9, "S": -1.35}, "mean_basin_volumes_Å3": {"Rb": 28.2, "La": 21.4, "Np": 21.7, "S": 34.2}}, "ground_state": {"method": "r²SCAN+rVV10", "program": "our DFT code", "energy_above_hull_meV_per_atom": 1, "magnetic_order": "antiferromagnetic", "kind_of_order_is_decided_in_this_method": false}, "notes_on_the_results": {"notes": ["The remaining notes are on the crystal's structure and ground state.", "The magnetic order is undecided, since the lowest states are too close to rank with confidence.", "The gap depends on the order: in r²SCAN+rVV10 and on the same k-points, another state, with a net moment of 4.0 μB per formula unit, has a gap that is 0.11 eV narrower."]}, "run_times": {"this_property": ["Our DFT code, r²SCAN+rVV10 single point with Bader charges (16 atoms, 84 k-points, spin-polarised): 1.7 min on 16 vCPUs (Intel Xeon)."]}}